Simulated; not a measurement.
{"formula": "KH2F4", "space_group": "P-1", "property": "relaxed structure and formation energy", "method": {"name": "r²SCAN+rVV10", "program": "dft", "known_error": "On layered crystals in our tests, it missed measured formation enthalpies by 0.08 eV per atom and volumes by 1.9% on average; but in 131 F-rich crystals, r²SCAN+rVV10, mostly without a U, made every volume smaller than the measured one, by 6% on average. Its competing phases and elements may have used any of our builds. Put on one zero, their energies agreed within 0.13 meV per atom in nine of ten, but about one magnetic run in fifty ended in another state."}, "notes": ["A learned potential took the relaxation's first steps, and DFT finished it. No distortion of lower symmetry was looked for, except any that an order of spins or orbitals brings, so the crystal may be unstable against one.", "The hull is built from a list of measured and predicted phases of these elements, in the same method. Most of those were relaxed by a learned potential and then loosely by DFT, which in a few left the potential's cell as it was.", "The formation energy leaves out zero-point energy, which matters with so much hydrogen.", "A label such as H1 counts that element's sites, in the structure's order.", "The formation energy is relative to bcc K, H₂ molecules and F₂ molecules.", "Our list of phases has no other structure of this formula, so none was compared.", "Its gap is called direct or indirect in the zone of the magnetic cell, which is twice as large as the crystal's primitive cell and folds its bands.", "Where the moments lie on non-metals, the gap in r²SCAN+rVV10 can be far narrower than a hybrid functional's.", "r²SCAN+rVV10 can choose the wrong magnetic order, or give one to a crystal that really has none."], "caution": "Some of these results are doubtful; see the notes after them.", "structure": {"cell": {"a": 4.666, "b": 6.066, "c": 6.632, "alpha": 85.03, "beta": 69.89, "gamma": 76.06}, "sites": [["K", "2i", 0.1472, 0.251, 0.207], ["H", "2i", 0.2138, 0.1221, 0.7373], ["H", "2i", 0.4522, 0.6259, 0.2664], ["F", "2i", 0.1119, 0.3094, 0.6158], ["F", "2i", 0.2327, 0.8117, 0.3892], ["F", "2i", 0.2761, 0.9988, 0.8299], ["F", "2i", 0.3966, 0.4968, 0.8268]], "relaxed_in": "r²SCAN+rVV10", "before_relaxation": {"source": "a calculated one from the Alexandria database", "space_group": "Fddd", "origin_choice": 2, "cell": {"a": 4.138, "b": 10.94, "c": 16.345}, "sites": [["K", "8a", 0.125, 0.125, 0.125], ["H", "16g", 0.125, 0.125, 0.4616], ["F", "16g", 0.125, 0.125, 0.3753], ["F", "16g", 0.125, 0.125, 0.5227]]}}, "values": {"formation_energy_eV_per_atom": -1.878, "energy_above_hull_meV_per_atom": 50, "cohesive_energy_eV_per_atom": 3.18, "band_gap_eV": 2.65, "gap_is_direct": false, "least_direct_gap_eV": 2.67, "density_g_per_cm3": 2.27, "volume_Å3_per_atom": 12.22, "magnetic_order": "antiferromagnetic", "kind_of_order_is_decided_in_this_method": false, "net_moment_μB_per_formula_unit": 0.0, "dimensions_of_bonding": 3, "is_polar": false, "nearest_neighbours_Å": {"H–F": 0.98, "K–F": 2.69}, "neighbours": {"K": "10 F at 2.69 to 2.85 Å", "H1 and H2": "1 F at 0.98 Å, facing 1 F at 1.42 Å (F–H···F 176°)", "F1 and F2": "1 H at 1.42 Å (bonded to another atom) and 2 K at 2.71 to 2.82 Å (K–F–K 118°)", "F3 and F4": "1 H at 0.98 Å and 3 K at 2.69 to 2.85 Å"}, "lowest_mixture_of_other_formulas": [{"formula": "KH2F3", "space_group": "P2_12_12_1", "share_of_atoms": 0.857, "formation_energy_eV_per_atom": -2.234, "structure_is_by_analogy": true}, {"formula": "F2", "space_group": "Cmce", "share_of_atoms": 0.143, "formation_energy_eV_per_atom": -0.092, "structure_is_from": "the Materials Project"}], "energy_above_that_mixture_meV_per_atom": 50}, "notes_on_the_results": {"notes": ["The lowest orders lie so close that the rougher and the final runs rank them differently, so the kind of order isn't decided.", "The crystal's structure is within 0.1 Å of space group C2/c.", "The crystal's relaxation began in space group Fddd with 14 atoms in the primitive cell, and didn't keep that symmetry."]}, "run_times": {"relaxation_and_ground_state": ["The learned potential PET-MAD, first guess at the structure, which DFT may not use (14 atoms): 14 s on 4 vCPUs (AMD EPYC).", "r²SCAN+rVV10 single point, 2 runs (14 atoms): 4 s (160 k-points, light settings) and 5 s (81 k-points, spin-polarised) on 4 vCPUs (AMD EPYC).", "r²SCAN+rVV10 single point, 29 runs (spin-polarised): from 3 s (14 atoms, 160 k-points, light settings) to 39 s (28 atoms, 120 k-points) on 16 vCPUs, summing to 3.9 min.", "r²SCAN+rVV10 relaxation, 15 runs: from 7 s (28 atoms, 36 k-points, spin-polarised, 2 steps) to 49 s (14 atoms, 540 k-points, 7 steps) on 16 vCPUs, summing to 6.0 min.", "r²SCAN+rVV10 single point with band energies, 2 runs (28 atoms, 120 k-points, spin-polarised): 43 s (bands at 145 k-points) and 52 s (bands at 46 k-points) on 16 vCPUs (Intel Xeon).", "Together these used 3.1 vCPU-hours."]}}